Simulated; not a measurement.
{"formula": "Y4GePS2", "space_group": "P2/m", "property": "orbital make-up of the electronic states", "method": {"name": "r²SCAN, with Löwdin's projections of the states", "program": "our DFT code", "known_error": "In our tests on 61 crystals, our DFT code and VASP agreed within 0.05 eV on a centre and 1 point on a share nine times in ten, but another choice of orbitals often changes a share by 10 to 60% of itself, and typically moves a centre by 0.1 eV, or by 0.3 for an early metal's d and 0.7 for a metal's p."}, "notes": ["Our DFT code projects the states on free atoms' orbitals, made orthogonal by Löwdin's method, and our own script averages over energy, so counts and shares are approximate.", "A shell's centre is the mean energy of the middle 80% of its filled states, over all its element's atoms, and its marks are the means around their 10% and 90% points. Its count includes its share of the bonds, so a formally empty shell has one too.", "Energies are from the Fermi level, and states are counted down to −17 eV. A shell may have gaps between its marks, so its centre is a mean and needn't be a level. Weight in a distant band can pull a mark far out, and the centre too.", "Densities of states are of both spins, and are converged to about 5%, except beside narrow peaks and in dips. Those at the Fermi level are averaged over about 0.1 eV, so beside a steep edge they take in its tail.", "The rest of the states lies in shells that aren't named, such as most elements' outer s, or in no orbital, as between the atoms. Most metals' empty p shells aren't projected on, so their neighbours' counts and shares take in part of that weight.", "The d shell of Y is wide enough to take in part of the neighbours' states, so its weight in the filled states and at the Fermi level can be too high."], "structure": {"cell": {"a": 6.941, "b": 4.019, "c": 6.955, "beta": 109.54}, "sites": [["Y", "2m", 0.2421, 0, 0.7466], ["Y", "2n", 0.2447, 0.5, 0.2494], ["Ge", "1a", 0, 0, 0], ["P", "1f", 0, 0.5, 0.5], ["S", "1e", 0.5, 0.5, 0], ["S", "1g", 0.5, 0, 0.5]], "relaxed_in": "r²SCAN", "starting_structure": "a calculated one from the Alexandria database"}, "values": {"filled_shells": {"Y 4d": {"electrons_per_atom": 2.0, "centre_eV": null, "lower_mark_eV": null, "upper_mark_eV": -0.9}, "Ge 4s": {"electrons_per_atom": 1.3, "centre_eV": -8.39, "lower_mark_eV": -8.6, "upper_mark_eV": -7.2}, "Ge 4p": {"electrons_per_atom": 3.2, "centre_eV": -1.86, "lower_mark_eV": -3.5, "upper_mark_eV": -1.1}, "P 3p": {"electrons_per_atom": 4.0, "centre_eV": -3.19, "lower_mark_eV": -4.2, "upper_mark_eV": -2.2}, "S 3p": {"electrons_per_atom": 4.7, "centre_eV": -4.96, "lower_mark_eV": -5.8, "upper_mark_eV": -3.8}}, "states_at_the_fermi_level_per_eV_per_atom": 0.21, "mean_states_per_eV_per_atom_in_ranges_from_the_fermi_level": {"−1.5 to 0 eV": 0.22, "−0.3 to 0 eV": 0.19, "0 to 0.3 eV": 0.27, "0 to 1.5 eV": 0.4}, "shares_at_the_fermi_level_percent": {"Y 4d": 79, "Ge 4p": 7, "S 3p": 6, "P 3p": 3, "the rest": 6}, "states_at_the_fermi_level_per_eV_per_atom_of_its_element": {"Y 4d": 0.33, "Ge 4s": 0.001, "Ge 4p": 0.11, "P 3p": 0.057, "S 3p": 0.047}}, "ground_state": {"method": "r²SCAN", "program": "our DFT code", "energy_above_hull_meV_per_atom": 12, "magnetic_order": "none"}, "notes_on_the_results": {"notes": ["Part of Y 4d lies far down, among the s bands, which pull its lower mark down to −9.5 eV, and can pull its centre too, which comes out at −3.50 eV, so neither is given as a value.", "Within 1.5 eV of the Fermi level the density of states, per eV and atom and averaged over about 0.1 eV, is highest (0.69) at the lower end of that range. Within 1.5 eV of the Fermi level it is lowest (0.082) at −0.70 eV."]}, "run_times": {"this_property": ["Our DFT code, r²SCAN single point with density of states (8 atoms, 324 k-points, 1,600-point k-mesh for the density of states): 25 s on 16 vCPUs (AMD EPYC)."]}}